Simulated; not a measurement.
{"formula": "C12H14N2", "space_group": "P2_1", "property": "orbital make-up of the electronic states", "method": {"name": "r²SCAN+rVV10, with Löwdin's projections of the states", "program": "our DFT code", "known_error": "In our tests on 61 crystals, our DFT code and VASP agreed within 0.05 eV on a centre and 1 point on a share nine times in ten, but another choice of orbitals often changes a share by 10 to 60% of itself, and typically moves a centre by 0.1 eV, or by 0.3 for an early metal's d and 0.7 for a metal's p."}, "notes": ["Our DFT code projects the states on free atoms' orbitals, made orthogonal by Löwdin's method, and our own script averages over energy, so counts and shares are approximate.", "A shell's centre is the mean energy of the middle 80% of its filled states, over all its element's atoms, and its marks are the means around their 10% and 90% points. Its count includes its share of the bonds, so a formally empty shell has one too.", "What a shell has below the lowest energy that is counted, as in the 2s bands of N, O and F, is left out, so its count can be short.", "Energies are from the valence-band top, and states are counted down to −12 eV. A shell may have gaps between its marks, so its centre is a mean and needn't be a level. Weight in a distant band can pull a mark far out, and the centre too.", "The shares of the highest filled and the lowest empty state are means over any states that are degenerate with them. Those within 0.3 eV can differ, since a flatter band nearby can outweigh that state.", "The rest of the states lies in shells that aren't named, such as most elements' outer s, or in no orbital, as between the atoms.", "The remaining notes are on the crystal's structure and ground state.", "In a crystal of molecules, the gap in r²SCAN+rVV10 was typically 35 to 45% narrower than by G₀W₀ in our tests."], "structure": {"cell": {"a": 6.186, "b": 5.281, "c": 15.204, "beta": 98.57}, "sites": [["C", "2a", 0.0522, -0.0181, 0.2061], ["C", "2a", 0.0606, 0.6974, 0.8444], ["C", "2a", 0.1532, 0.1811, 0.5671], ["C", "2a", 0.1746, 0, 0.6341], ["C", "2a", 0.2545, 0.8199, 0.8301], ["C", "2a", 0.2888, 0.0059, 0.8953], ["C", "2a", 0.3333, 0.3245, 0.5523], ["C", "2a", 0.3759, 0.9589, 0.6874], ["C", "2a", 0.3972, 0.7651, 0.7612], ["C", "2a", 0.4449, 0.603, 0.3282], ["C", "2a", 0.4697, 0.1902, 0.9168], ["C", "2a", 0.4658, 0.7851, 0.3952], ["H", "2a", -0.0036, 0.211, 0.526], ["H", "2a", 0.0336, 0.8888, 0.6457], ["H", "2a", 0.0641, 0.3396, 0.7778], ["H", "2a", 0.0966, 0.098, 0.9965], ["H", "2a", 0.1656, 0.8907, 0.1676], ["H", "2a", 0.1462, 0.0447, 0.269], ["H", "2a", 0.288, 0.5726, 0.2869], ["H", "2a", 0.3185, 0.4655, 0.5001], ["H", "2a", 0.3256, 0.8971, 0.4068], ["H", "2a", 0.3575, 0.5775, 0.7324], ["H", "2a", 0.3742, 0.601, 0.0902], ["H", "2a", 0.449, 0.3557, 0.8732], ["H", "2a", 0.4318, 0.2581, 0.2073], ["H", "2a", 0.4786, 0.2563, 0.9852], ["N", "2a", 0.0192, 0.3007, 0.0866], ["N", "2a", 0.1227, 0.9878, 0.9429]], "relaxed_in": "r²SCAN+rVV10", "starting_structure": "a measured one from the Crystallography Open Database"}, "values": {"filled_shells": {"C 2p": {"electrons_per_atom": 2.9, "centre_eV": -4.48, "lower_mark_eV": -8.5, "upper_mark_eV": -0.8}, "H 1s": {"electrons_per_atom": 0.6, "centre_eV": -5.15, "lower_mark_eV": -8.7, "upper_mark_eV": -2.7}, "N 2p": {"electrons_per_atom": 3.3, "centre_eV": -4.32, "lower_mark_eV": -8.9, "upper_mark_eV": -0.5}}, "shares_within_0.3_eV_of_the_valence_band_top_percent": {"C 2p": 70, "N 2p": 24, "H 1s": 5, "the rest": 1}, "shares_within_0.3_eV_of_the_conduction_band_bottom_percent": {"C 2p": 87, "H 1s": 3, "the rest": 10}, "shares_of_the_highest_filled_state_percent": {"C 2p": 72, "N 2p": 22, "H 1s": 5, "the rest": 1}, "shares_of_the_lowest_empty_state_percent": {"C 2p": 84, "H 1s": 4, "N 2p": 1, "the rest": 11}}, "ground_state": {"method": "r²SCAN+rVV10", "program": "our DFT code", "energy_above_hull_meV_per_atom": 142, "magnetic_order": "none"}, "notes_on_the_results": {"notes": ["The remaining notes are on the crystal's structure and ground state.", "Its volume ends 6% smaller than in the measured structure from which it began. The calculation leaves out thermal and zero-point expansion."]}, "run_times": {"this_property": ["Our DFT code, r²SCAN+rVV10 single point with density of states (56 atoms, 60 k-points, 396-point k-mesh for the density of states): 2.3 min on 16 vCPUs (AMD EPYC)."]}}